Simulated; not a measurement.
{"formula": "Rb2MnZr3O8", "space_group": "R3m", "property": "effective masses", "method": {"name": "r²SCAN+U without spin–orbit coupling or phonons, as the bare bands' conductivity masses, averaged over each edge's carriers at 300 K", "program": "The DFT code and BoltzTraP2 26.3.1"}, "notes": ["A carrier's mass is the harmonic mean over directions.", "The distance to the next band is the least at one k-point, among the states within 0.1 eV of the edge.", "The masses are averaged over magnetic domains.", "The moments are held in their order, which a real crystal may have lost at 300 K. Another order, even of nearly the same energy, can halve or double a heavy mass.", "Values are capped at 50 mₑ. A heavier mass is only rough, and the interpolation's noise can make it far too light.", "These masses can depend strongly on the U, and with the same U two codes differed by a quarter in one of our tests. Real carriers in such a crystal may hop as small polarons, which are left out.", "The remaining notes are on the crystal's structure and ground state.", "In our tests on oxides of divalent Mn or Ni, the gap in r²SCAN with a U was mostly too narrow, by up to 1.8 eV.", "r²SCAN+U can choose the wrong magnetic order, or give one to a crystal that really has none."], "caution": "Some of these results are doubtful; see the notes after them.", "structure": {"cell": {"a": 6.483, "c": 20.417}, "sites": [["Rb", "3a", 0, 0, 0], ["Rb", "3a", 0, 0, 0.3541], ["Mn", "3a", 0, 0, 0.5206], ["Zr", "9b", 0.1664, 0.8336, 0.8338], ["O", "3a", 0, 0, 0.2193], ["O", "3a", 0, 0, 0.7831], ["O", "9b", 0.1585, 0.8415, 0.1179], ["O", "9b", 0.1781, 0.8219, 0.5541]], "relaxed_in": "r²SCAN+U (U = 1.7 eV on Mn)", "starting_structure": "a calculated one from the Alexandria database"}, "values": {"electron_mass_mₑ": 2.2, "electron_masses_by_direction_mₑ": {"in the ab plane": 1.5, "along c": 14}, "electron_density_of_states_mass_mₑ": 4.1, "effective_density_of_conduction_states_at_300_K_per_cm3": 2.1e+20, "distance_to_the_next_conduction_band_of_its_spin_eV": 0.0, "hole_mass_mₑ": 5.9, "hole_masses_by_direction_mₑ": {"in the ab plane": 3.9, "along c": "over 50"}, "hole_density_of_states_mass_mₑ": 9.5, "effective_density_of_valence_states_at_300_K_per_cm3": 7.3e+20, "distance_to_the_next_valence_band_of_its_spin_eV": 0.07}, "ground_state": {"method": "r²SCAN+U", "program": "dft", "energy_above_hull_meV_per_atom": 58, "magnetic_order": "antiferromagnetic"}, "notes_on_the_results": {"notes": ["Two bands of one spin meet at the conduction bottom, to within 5 meV.", "Holes: 3.92 mₑ in the ab plane and 410 along c, with a harmonic mean of 5.85. Their density-of-states mass, with all bands and valleys, is 9.50 mₑ. At the edge's own wavevector, the next band of its spin lies 0.23 eV lower. Among the states within 0.1 eV of the edge, that vertical distance falls to about 0.07 eV.", "The magnetic cell is twice as large as the crystal's primitive cell. That folds the bands, so the next band can be the same one, brought from another wavevector."], "on_the_method": {"known_error": "We have no test on magnets or on bands as narrow as its holes', whose masses depend strongly on the functional and the U, and whose real carriers often hop as small polarons."}}, "run_times": {"this_property": ["r²SCAN+U single point with band energies, 5 runs (28 atoms, 100 k-points, spin-polarised): from 1.7 min (bands at 39 k-points) to 10 min (bands at 264 k-points) on 16 vCPUs (Intel Xeon), summing to 30 min.", "BoltzTraP2, band interpolation and Boltzmann transport (28 atoms, 14 bands, 528 irreducible k-points): 6 s on 4 vCPUs (AMD EPYC).", "Together these used 7.9 vCPU-hours."]}}